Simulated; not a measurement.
{"material": "amorphous SiO₂/largely crystalline HfO₂ with an oxide layer of 75% Sr and 25% Nd", "family": "dipole layers between amorphous silica and largely crystalline hafnia", "design": {"dopant": "Nd", "codopant": "Sr", "share": 75}, "added_cations_1e14_per_cm2": {"Nd": 1.81, "Sr": 5.44}, "method": "Learned potentials made this structure. NEP89 quenched the two films, and PET-MAD relaxed them, and then, with every mass set to 25 u, melted the middle of the stack at 5000 K, held it at 3200 K for 4.5 ps, cooled it to 1400 K in 9 ps and then to 100 K, and relaxed it. r²SCAN in our DFT code at 500 eV (PAW, Γ point, dipole correction) then relaxed it for up to 12 steps, towards 0.12 eV/Å. Atoms tagged 0 stayed where the potentials put them, and those tagged 2 moved as one body. The undoped stacks' and crystalline oxides' values were calculated beforehand in our DFT code, with the same PAW files. A threshold shift is the vacuum step of a blank, which is the same stack with a layer of HfO₂, less this stack's. The learned potential is poor for open 4f shells, so it melted La in place of Nd, and only the DFT relaxation tells the two apart. There Nd is trivalent, with its 4f electrons held in the core, so their levels are left out of the gap.", "check_against_measurements": "This method missed its check: for six elements, differences between mean shifts were 0.32 V off, where 0.25 was allowed and predicting no change gives 0.44. That supports a large change's direction, and not its size. The other quantities are unchecked. No measured shift was compared for Nd. Measured with Sr alone, in other stacks: the most negative of five caps of unknown dose (Kirsch et al., Applied Physics Letters, 2008), whose shifts were 0.25 to 0.6 V in size (Sivasubramani et al., VLSI Symposium 2007).", "limits": "There is no silicon channel, gate metal or fixed charge, and the layer was put at the interface by hand. The potentials have no explicit long-range electrostatics. PET-MAD's energies favour large dipoles more than r²SCAN's do, so it probably exaggerates differences between layers. The slab's free faces can set its gap. The melt's height is fixed by an assumed volume for each oxide, which the added thickness mostly repeats.", "note": "This is one small glass. Its step scatters from glass to glass by 0.6 to 1.2 V, depending on the layer, so only the mean of many is a prediction. A state's shares are as our DFT code divides it among the atoms, and another division would give other shares.", "caution": "Some of these results are doubtful; see the notes after them.", "zero_of_the_shifts": "The blank only adds HfO₂ to HfO₂, which should shift nothing, yet its vacuum step lies 0.26 ± 0.05 V from that of the stack with no layer, for an unknown cause. So the zero of these shifts is unsure by about that much, and those from the blank were mostly more negative than the measured ones.", "threshold_shift_of_all_cells_V": {"mean": -0.955, "standard_error": 0.083, "cells": 128, "mean_from_the_stack_with_no_layer": -0.69}, "r2SCAN": {"vacuum_step_hafnia_less_silica_eV": 0.0, "slab_gap_eV": 4.041, "highest_filled_state_shares": {"O": 0.95, "Si": 0.0, "Hf": 0.05, "Sr": 0.0, "Nd": 0.0}, "lowest_empty_state_shares": {"O": 0.67, "Si": 0.17, "Hf": 0.02, "Sr": 0.06, "Nd": 0.07}, "threshold_shift_V": -1.352, "largest_force_left_eV_per_angstrom": 0.048, "dopants": {"Nd": {"effective_coordination_number": 4.12, "oxygen_bond_angstrom": 2.301, "share_of_its_oxygens_on_Si": 0.78, "share_of_its_oxygens_on_Hf": 0.33}, "Sr": {"effective_coordination_number": 5.83, "oxygen_bond_angstrom": 2.545, "share_of_its_oxygens_on_Si": 0.5, "share_of_its_oxygens_on_Hf": 0.69}}, "Si_O_Si_bridges": 40, "oxygens_on_one_Si": 16, "O_O_bonds": 0}, "structure_from_the_learned_potentials": {"cell_angstrom": [10.5, 10.5, 29.0], "elements": "O O O O Si O O Si O Si O Si O O O O O Si Si O O Si Si Si O Si O O O Si O O O Si Si O O O Si O Si O O Si O Si O O Si O O O O O Si O O O O O O Si O Si Si O O O Si O O Si O O Hf O O O O O Hf O Hf Hf O O O Hf Hf O Hf Hf O O Hf Hf O O O O O O O O O Hf O O Hf Hf O O O O O O O Hf O O O Hf Hf Hf O Hf Hf O O O Hf O O O Hf O O O Hf O Hf O Hf O Sr Nd Sr Sr O Nd O O O O Sr O O Sr Sr O O", "tags": "11101010110011101010101001111111010100000111000000000001100111001111000111221212221211212222211111112212122121221211212111211122221221122111212211111111111111111", "positions_angstrom": [[2.689, 5.773, 11.798], [8.708, 5.682, 9.308], [9.062, 10.446, 10.622], [5.884, 2.443, 5.607], [0.176, 0.224, 10.644], [0.564, 1.267, 5.522], [8.087, 8.078, 9.986], [8.22, 1.629, 8.407], [7.064, 4.527, 11.078], [3.123, 6.059, 10.295], [4.979, 0.571, 7.372], [3.121, 4.092, 7.789], [3.262, 7.998, 16.588], [0.818, 9.375, 9.974], [5.238, 4.955, 15.853], [8.508, 2.124, 5.367], [7.201, 2.287, 12.539], [9.2, 8.319, 5.984], [1.809, 8.515, 9.046], [8.0, 7.351, 5.378], [5.437, 0.734, 9.988], [5.835, 0.018, 8.625], [8.432, 4.277, 10.208], [1.862, 1.843, 8.884], [3.276, 1.653, 5.738], [4.506, 8.034, 9.009], [8.462, 2.632, 9.745], [3.24, 4.873, 9.212], [4.757, 5.468, 19.064], [5.395, 3.583, 14.963], [6.999, 9.493, 12.076], [1.852, 7.015, 9.728], [7.012, 6.582, 7.655], [6.234, 3.49, 12.057], [3.934, 6.487, 6.276], [3.305, 9.11, 9.215], [9.583, 1.3, 7.604], [5.411, 6.386, 5.582], [4.66, 1.943, 6.556], [0.157, 7.94, 5.335], [6.974, 6.236, 6.054], [9.404, 8.377, 12.252], [3.072, 1.841, 9.917], [8.268, 9.129, 11.265], [1.915, 0.639, 7.792], [9.534, 1.0, 6.0], [1.792, 3.168, 7.921], [2.84, 7.321, 5.417], [8.152, 7.243, 8.615], [7.395, 0.229, 8.219], [2.162, 9.77, 5.531], [4.149, 7.168, 7.718], [7.429, 4.682, 5.735], [3.195, 5.057, 6.502], [1.643, 8.293, 5.914], [4.02, 0.876, 12.282], [4.478, 6.995, 10.253], [9.048, 9.944, 5.733], [7.467, 2.858, 7.649], [9.641, 4.232, 11.305], [4.986, 3.04, 11.14], [3.952, 9.364, 15.957], [4.41, 3.12, 7.646], [1.981, 0.748, 6.147], [4.349, 1.566, 10.895], [0.536, 1.545, 9.762], [5.816, 8.903, 8.764], [0.528, 0.647, 12.144], [7.337, 3.072, 6.041], [9.196, 7.953, 7.587], [1.437, 8.235, 7.511], [10.035, 8.318, 13.801], [0.849, 7.403, 13.538], [1.549, 2.156, 16.479], [2.24, 0.447, 23.237], [0.488, 6.846, 23.662], [9.362, 2.141, 17.735], [2.244, 9.694, 21.653], [7.619, 3.057, 20.042], [5.741, 9.701, 21.65], [9.239, 0.448, 23.235], [5.741, 7.174, 21.85], [9.182, 9.991, 19.532], [5.74, 0.451, 23.234], [6.64, 2.611, 15.366], [0.062, 0.729, 20.004], [5.74, 1.924, 21.844], [7.389, 1.746, 17.153], [7.491, 8.288, 22.133], [7.491, 4.405, 23.607], [5.74, 5.7, 23.238], [0.492, 3.033, 22.135], [3.992, 4.405, 23.61], [0.802, 3.192, 19.383], [9.146, 6.96, 19.489], [1.112, 4.053, 15.937], [2.72, 0.776, 18.516], [5.636, 4.191, 13.424], [7.486, 5.727, 19.325], [4.325, 8.338, 19.933], [0.49, 4.403, 23.607], [9.241, 7.169, 21.841], [7.537, 8.344, 20.039], [7.494, 6.848, 23.66], [4.028, 3.191, 20.043], [7.491, 3.038, 22.133], [2.24, 7.166, 21.847], [7.885, 0.207, 15.848], [3.989, 8.286, 22.137], [9.194, 3.917, 18.754], [7.491, 9.656, 23.608], [0.489, 9.653, 23.604], [2.404, 6.216, 18.538], [2.24, 1.916, 21.846], [10.404, 10.076, 17.695], [2.461, 5.556, 15.517], [3.988, 6.846, 23.665], [5.936, 3.819, 19.27], [9.242, 1.919, 21.846], [10.338, 5.482, 19.363], [5.451, 2.201, 17.996], [3.625, 1.651, 16.919], [3.99, 3.037, 22.135], [3.862, 5.993, 17.12], [3.04, 3.883, 17.544], [0.789, 1.399, 18.302], [2.24, 5.697, 23.239], [5.74, 4.452, 21.652], [3.99, 1.596, 23.661], [3.992, 9.655, 23.61], [9.203, 9.335, 16.244], [7.489, 1.598, 23.659], [9.238, 9.697, 21.65], [5.65, 7.189, 17.423], [5.857, 7.18, 19.35], [9.241, 4.446, 21.649], [0.49, 1.595, 23.665], [7.392, 3.832, 17.659], [2.444, 4.433, 19.42], [8.844, 7.892, 17.706], [9.24, 5.699, 23.233], [9.985, 4.637, 16.862], [0.491, 8.283, 22.132], [2.243, 4.445, 21.654], [6.026, 0.277, 13.767], [3.076, 6.955, 13.881], [2.167, 1.232, 13.837], [0.162, 6.356, 11.398], [2.818, 0.03, 15.746], [9.489, 2.404, 12.728], [0.046, 8.358, 19.973], [10.378, 9.707, 14.578], [4.928, 10.34, 16.87], [4.483, 8.854, 14.503], [7.634, 5.982, 16.338], [0.504, 3.352, 14.176], [8.949, 7.71, 14.88], [2.151, 8.664, 18.844], [5.209, 0.235, 19.54], [4.08, 2.6, 15.076], [7.571, 0.342, 18.69]]}, "structure_after_r2SCAN": {"cell_angstrom": [10.5, 10.5, 29.0], "elements": "O O O O Si O O Si O Si O Si O O O O O Si Si O O Si Si Si O Si O O O Si O O O Si Si O O O Si O Si O O Si O Si O O Si O O O O O Si O O O O O O Si O Si Si O O O Si O O Si O O Hf O O O O O Hf O Hf Hf O O O Hf Hf O Hf Hf O O Hf Hf O O O O O O O O O Hf O O Hf Hf O O O O O O O Hf O O O Hf Hf Hf O Hf Hf O O O Hf O O O Hf O O O Hf O Hf O Hf O Sr Nd Sr Sr O Nd O O O O Sr O O Sr Sr O O", "tags": "11101010110011101010101001111111010100000111000000000001100111001111000111221212221211212222211111112212122121221211212111211122221221122111212211111111111111111", "positions_angstrom": [[2.716, 5.721, 11.77], [8.726, 5.688, 9.284], [9.034, 10.424, 10.501], [5.884, 2.443, 5.607], [0.14, 0.201, 10.582], [0.564, 1.267, 5.522], [8.028, 8.067, 9.963], [8.22, 1.629, 8.407], [7.032, 4.531, 11.002], [3.161, 6.048, 10.288], [4.979, 0.571, 7.372], [3.121, 4.092, 7.789], [3.233, 7.862, 16.373], [0.815, 9.363, 9.936], [5.203, 4.792, 15.776], [8.508, 2.124, 5.367], [7.224, 2.277, 12.437], [9.2, 8.319, 5.984], [1.83, 8.509, 9.04], [8.0, 7.351, 5.378], [5.444, 0.726, 9.982], [5.835, 0.018, 8.625], [8.421, 4.285, 10.178], [1.862, 1.843, 8.884], [3.276, 1.653, 5.738], [4.519, 8.032, 9.007], [8.476, 2.634, 9.729], [3.257, 4.866, 9.202], [4.698, 5.298, 18.866], [5.344, 3.46, 14.848], [7.024, 9.5, 12.045], [1.897, 7.011, 9.715], [7.012, 6.582, 7.655], [6.242, 3.468, 11.988], [3.934, 6.487, 6.276], [3.319, 9.11, 9.219], [9.583, 1.3, 7.604], [5.411, 6.386, 5.582], [4.66, 1.943, 6.556], [0.157, 7.94, 5.335], [6.974, 6.236, 6.054], [9.441, 8.366, 12.126], [3.075, 1.828, 9.896], [8.268, 9.123, 11.213], [1.915, 0.639, 7.792], [9.534, 1.0, 6.0], [1.792, 3.168, 7.921], [2.84, 7.321, 5.417], [8.152, 7.243, 8.615], [7.395, 0.229, 8.219], [2.162, 9.77, 5.531], [4.149, 7.168, 7.718], [7.429, 4.682, 5.735], [3.195, 5.057, 6.502], [1.643, 8.293, 5.914], [3.995, 0.816, 12.231], [4.511, 6.985, 10.24], [9.048, 9.944, 5.733], [7.467, 2.858, 7.649], [9.617, 4.237, 11.278], [4.974, 3.017, 11.1], [3.948, 9.228, 15.773], [4.41, 3.12, 7.646], [1.981, 0.748, 6.147], [4.344, 1.543, 10.877], [0.532, 1.547, 9.748], [5.816, 8.904, 8.733], [0.444, 0.604, 12.09], [7.337, 3.072, 6.041], [9.196, 7.953, 7.587], [1.437, 8.235, 7.511], [10.062, 8.272, 13.676], [0.905, 7.417, 13.386], [1.482, 1.988, 16.287], [2.168, 0.218, 23.013], [0.415, 6.616, 23.437], [9.296, 1.96, 17.562], [2.171, 9.464, 21.428], [7.536, 2.829, 19.828], [5.669, 9.472, 21.425], [9.167, 0.219, 23.011], [5.668, 6.944, 21.626], [9.126, 9.792, 19.342], [5.668, 0.221, 23.009], [6.565, 2.448, 15.208], [0.02, 0.512, 19.803], [5.668, 1.694, 21.619], [7.329, 1.573, 16.991], [7.419, 8.058, 21.909], [7.419, 4.176, 23.382], [5.668, 5.471, 23.014], [0.42, 2.804, 21.911], [3.919, 4.175, 23.385], [0.72, 2.978, 19.229], [9.097, 6.754, 19.285], [1.096, 3.926, 15.808], [2.66, 0.598, 18.311], [5.637, 4.15, 13.354], [7.44, 5.526, 19.15], [4.252, 8.131, 19.708], [0.418, 4.174, 23.382], [9.169, 6.94, 21.616], [7.482, 8.144, 19.819], [7.421, 6.618, 23.436], [3.935, 3.02, 19.817], [7.419, 2.808, 21.908], [2.168, 6.937, 21.622], [7.814, 0.057, 15.669], [3.917, 8.056, 21.912], [9.125, 3.716, 18.619], [7.418, 9.426, 23.384], [0.417, 9.423, 23.379], [2.34, 6.061, 18.355], [2.168, 1.687, 21.621], [10.348, 9.893, 17.502], [2.429, 5.437, 15.363], [3.916, 6.617, 23.441], [5.861, 3.647, 19.08], [9.169, 1.69, 21.621], [10.303, 5.286, 19.178], [5.381, 2.036, 17.809], [3.568, 1.511, 16.759], [3.918, 2.807, 21.91], [3.802, 5.859, 16.962], [2.919, 3.723, 17.347], [0.716, 1.218, 18.104], [2.168, 5.467, 23.014], [5.668, 4.222, 21.427], [3.917, 1.367, 23.437], [3.919, 9.425, 23.386], [9.117, 9.177, 16.084], [7.417, 1.368, 23.434], [9.166, 9.467, 21.426], [5.609, 7.042, 17.244], [5.808, 6.995, 19.162], [9.169, 4.217, 21.424], [0.418, 1.365, 23.44], [7.343, 3.658, 17.479], [2.339, 4.267, 19.238], [8.789, 7.691, 17.499], [9.168, 5.47, 23.008], [9.949, 4.451, 16.703], [0.419, 8.053, 21.908], [2.17, 4.216, 21.429], [5.994, 0.222, 13.726], [3.063, 6.9, 13.807], [2.108, 1.175, 13.74], [0.192, 6.309, 11.338], [2.826, -0.104, 15.545], [9.493, 2.379, 12.594], [-0.012, 8.15, 19.756], [10.342, 9.643, 14.487], [4.927, 10.187, 16.687], [4.488, 8.712, 14.324], [7.606, 5.794, 16.167], [0.486, 3.269, 14.027], [8.979, 7.566, 14.686], [2.08, 8.512, 18.65], [5.146, 0.028, 19.33], [4.013, 2.507, 14.919], [7.509, 0.142, 18.491]]}, "notes_on_the_results": {"known_limit": "Where our DFT code holds a lanthanide's 4f shell in the core, it uses pslibrary's PAW files with an added f projector. That projector was set by agreement with VASP, so a repeat in VASP isn't wholly independent. "}, "run_times": ["melt and quench of 2 cells with the learned potential PET-MAD, 64 runs (161 atoms): 1,930 to 5,712 s each on 4 vCPUs (AMD EPYC, Intel Xeon).", "r²SCAN relaxation in our DFT code, 128 runs (161 atoms): 146 to 1,354 s each on 16 vCPUs (AMD EPYC, Intel Xeon).", "HSE06 single point in our DFT code, 4 runs (161 atoms): 535 to 1,103 s each on 16 vCPUs (AMD EPYC, Intel Xeon)."]}